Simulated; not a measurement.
{"formula": "C24H21F2NO3", "space_group": "P1", "property": "refractive index and optical absorption", "method": {"name": "r²SCAN+rVV10 by independent particles, moved to HSE06's gap, without excitons, local fields, phonons or spin–orbit coupling", "program": "dft", "known_error": "In our tests on three crystals of molecules or rare-gas atoms the refractive index was 6 to 9% too high, partly because their relaxed cells are denser than the measured ones."}, "notes": ["Local fields, which are strong in a molecule or a molecular ion, would lower the index most along its bonds, and can halve the birefringence, though they hardly changed a carbonate's.", "The onsets rest on HSE06's gap, which is too narrow in such crystals, and leave out excitons, which lower a real edge and so take back much of that error, or reverse it. In our two tests, that gap lay 0.3 and 0.4 eV above the measured edge of absorption.", "Coordinates of k are in the reciprocal axes of the conventional cell.", "The remaining notes are on the crystal's structure and ground state.", "In a crystal of molecules, the gap in r²SCAN+rVV10 was typically 35 to 45% narrower than by G₀W₀ in our tests."], "values": {"refractive_index_at_long_wavelengths": 1.75, "electronic_permittivity": 3.08, "refractive_index_at_589_nm": 1.8, "refractive_index_at_589_nm_by_polarisation": {"at 23° from b": 1.64, "at 29° from a": 1.82, "at 22° from c": 1.92}, "birefringence_at_long_wavelengths": 0.249, "birefringence_at_589_nm": 0.28, "abbe_number": 24, "onset_of_direct_absorption_at_1_per_μm_eV": 4.51, "onset_above_band_gap_eV": 0.01, "onset_of_direct_absorption_at_10_per_μm_eV": 4.82, "direct_absorption_at_589_nm_per_μm": 0, "efficiency_of_an_ideal_solar_cell_0.5_μm_thick_by_direct_absorption_percent": 0.0}, "structure": {"cell": {"a": 5.932, "b": 7.43, "c": 11.054, "alpha": 72.11, "beta": 88.83, "gamma": 87.02}, "sites": [["C", "1a", 0, 0, 0], ["C", "1a", 0.0102, 0.6118, 0.2632], ["C", "1a", 0.0716, 0.6303, 0.4749], ["C", "1a", 0.1461, 0.5779, 0.3694], ["C", "1a", 0.1777, 0.77, 0.8589], ["C", "1a", 0.2022, 0.3619, 0.66], ["C", "1a", 0.2121, 0.9083, 0.0293], ["C", "1a", 0.2165, 0.5727, 0.5915], ["C", "1a", 0.2481, 0.1284, 0.3119], ["C", "1a", 0.2639, 0.4273, 0.8643], ["C", "1a", 0.2725, 0.6406, 0.7868], ["C", "1a", 0.3, 0.7956, 0.9584], ["C", "1a", 0.3138, 0.0677, 0.4384], ["C", "1a", 0.3446, 0.308, 0.779], ["C", "1a", 0.3868, 0.2417, 0.2179], ["C", "1a", 0.4108, 0.3739, 0.9815], ["C", "1a", 0.5201, 0.1205, 0.4689], ["C", "1a", 0.5941, 0.2929, 0.252], ["C", "1a", 0.6608, 0.2319, 0.3787], ["C", "1a", 0.7219, 0.7574, 0.3661], ["C", "1a", 0.8004, 0.7012, 0.2644], ["C", "1a", 0.8591, 0.7204, 0.4725], ["C", "1a", 0.8778, 0.9784, 0.8997], ["C", "1a", 0.9659, 0.863, 0.8306], ["H", "1a", 0.0658, 0.5725, 0.1805], ["H", "1a", 0.025, 0.3316, 0.6838], ["H", "1a", 0.087, 0.4013, 0.8913], ["H", "1a", 0.0878, 0.0875, 0.2855], ["H", "1a", 0.1384, 0.271, 0.0863], ["H", "1a", 0.2087, -0.0206, 0.5122], ["H", "1a", 0.2587, 0.2818, 0.5965], ["H", "1a", 0.312, 0.5085, 0.3702], ["H", "1a", 0.3071, 0.9248, 0.1075], ["H", "1a", 0.335, 0.1576, 0.83], ["H", "1a", 0.394, 0.6024, 0.5641], ["H", "1a", 0.4508, 0.6699, 0.762], ["H", "1a", 0.4673, 0.7286, 0.9806], ["H", "1a", 0.5218, 0.3358, 0.7536], ["H", "1a", 0.5567, 0.8282, 0.3613], ["H", "1a", 0.7001, 0.3826, 0.1804], ["H", "1a", 0.7127, 0.0493, 0.877], ["H", "1a", 0.8198, 0.272, 0.4069], ["H", "1a", 0.7898, 0.193, 0.0335], ["H", "1a", 0.801, 0.7619, 0.554], ["H", "1a", 0.8688, 0.8459, 0.7534], ["O", "1a", 0.1439, 0.6791, 0.6738], ["O", "1a", 0.6182, 0.3869, 0.9723], ["O", "1a", 0.9189, 0.1072, 0.0732], ["N", "1a", 0.3001, 0.3073, 0.0935], ["F", "1a", 0.5867, 0.0603, 0.592], ["F", "1a", 0.6656, 0.7344, 0.1621]], "relaxed_in": "r²SCAN+rVV10", "starting_structure": "a measured one from the Crystallography Open Database"}, "ground_state": {"method": "r²SCAN+rVV10", "program": "dft", "energy_above_hull_meV_per_atom": 212, "magnetic_order": "none"}, "notes_on_the_results": {"notes": ["Every transition is moved up by 0.80 eV, which makes the least direct gap 4.50 eV, as in HSE06. That is also its band gap.", "The transition across r²SCAN+rVV10's least direct gap, at the zone-boundary point k = (0.5, 0.5, 0.5), is weak: its Kane energy 2|p|²/m is 0.15 eV, as a mean over polarisations. The first transition at that point whose mean Kane energy is 1 eV or more lies 0.24 eV higher.", "Some polarisation reaches 1 per μm at 4.50 eV, and at 4.64 eV all of them do, a spread of 0.14 eV. The first polarisation lies at 7° from c and the last at 37° from a, 88° apart.", "Up to 12 eV, the mean ε₂, smoothed by 0.1 eV, has peaks of 3.6 at 5.0 eV, 4.3 at 6.1 eV, 0.83 at 7.7 eV and 0.88 at 8.5 eV.", "The remaining notes are on the crystal's structure and ground state.", "Its volume ends 7% smaller than in the measured structure from which it began. The calculation leaves out thermal and zero-point expansion."]}, "run_times": {"this_property": ["HSE06 single point with band energies (51 atoms, 18 k-points, bands at 6 k-points): 41 s on 16 vCPUs (AMD EPYC).", "r²SCAN+rVV10 single point with independent-particle optics (51 atoms, 48 k-points, 24-point k-mesh for the optics, 194 bands, k·p interpolation between the k-points): 43 s on 16 vCPUs (AMD EPYC).", "r²SCAN+rVV10 single point with independent-particle optics (51 atoms, 48 k-points, 1 k-point for the optics, 75 empty bands): 42 s on 16 vCPUs (AMD EPYC).", "Together these used 34 vCPU-minutes."]}}